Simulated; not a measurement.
{"formula": "AuGaSb", "space_group": "P-1", "property": "band gap", "method": {"name": "HSE06, without phonons or spin–orbit coupling, but for the values that name the coupling", "program": "dft", "known_error": "In our tests HSE06 closed several narrow gaps, of up to 0.3 eV, and an optical one of 0.75 eV. A zero can also be false where the real crystal has a lower symmetry."}, "caution": "The crystal's structure or ground state is in some doubt; see the notes after the results.", "structure": {"cell": {"a": 4.056, "b": 5.251, "c": 6.584, "alpha": 85.39, "beta": 76.92, "gamma": 89.44}, "sites": [["Au", "2i", 0.171, 0.4777, 0.2879], ["Ga", "2i", 0.3867, 0.774, 0.5427], ["Sb", "2i", 0.2715, 0.2108, 0.9419]], "relaxed_in": "r²SCAN", "starting_structure": "a calculated one from the Alexandria database"}, "values": {"band_gap_eV": 0.0, "band_gap_with_spin_orbit_eV": 0.0}, "ground_state": {"method": "r²SCAN", "program": "dft", "energy_above_hull_meV_per_atom": 121, "band_gap_eV": 0.0, "band_gap_with_spin_orbit_eV": 0.0, "magnetic_order": "none"}, "notes_on_the_results": {"notes": ["When HSE06 is made self-consistent with spin–orbit coupling, there is still no gap.", "The remaining notes are on the crystal's structure and ground state.", "Another structure of this formula, one built by analogy with a form of AuTlSb, in space group Pna2_1, lies 27 meV per atom below the crystal."]}, "run_times": {"this_property": ["HSE06 single point with band energies (6 atoms, 112 k-points, bands at 13 k-points): 30 s on 16 vCPUs (Intel Xeon).", "r²SCAN+SOC single point with band energies (6 atoms, 224 k-points, with a search for the band edges over many further k-points): 57 s on 16 vCPUs (Intel Xeon).", "HSE06+SOC single point with band energies (6 atoms, 112 k-points, bands at 4 k-points): 3.4 min on 16 vCPUs (Intel Xeon).", "Together these used 77 vCPU-minutes."]}}